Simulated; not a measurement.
{"formula": "BaPtIn", "space_group": "P2_13", "property": "plasma frequency and Fermi velocity", "method": {"name": "r²SCAN", "program": "The DFT code and BoltzTraP2 26.3.1", "known_error": "In our tests on 28 metals, its plasma frequencies missed the measured ones by 13% in the median and were mostly too high, most of all in the magnets Fe and FeSn, at 1.7 and 2.6 times the measured."}, "notes": ["BoltzTraP2 interpolated the bands from 238 irreducible k-points. The sums over the Fermi surface are at 300 K, without spin–orbit coupling. The plasma frequency is Drude's, unscreened. All electrons are taken to have one mean free path λ, which isn't calculated. Correlations that make electrons heavier are left out."], "structure": {"cell": {"a": 7.212}, "sites": [["Ba", "4a", 0.0769, 0.0769, 0.0769], ["Pt", "4a", 0.8173, 0.8173, 0.8173], ["In", "4a", 0.4074, 0.4074, 0.4074]], "relaxed_in": "r²SCAN", "starting_structure": "a calculated one from the Open Quantum Materials Database"}, "values": {"plasma_frequency_eV": 3.02, "rms_fermi_velocity_1e5_m_per_s": 4.79, "resistivity_times_mean_free_path_1e-16_ohm_m2": 28.0}, "ground_state": {"method": "r²SCAN", "program": "dft", "energy_above_hull_meV_per_atom": 0, "magnetic_order": "none"}, "notes_on_the_results": {"notes": ["On their own k-mesh, these sums have 0.48 states per eV and atom at the Fermi level."]}, "run_times": {"this_property": ["r²SCAN single point with band energies (12 atoms, 128 k-points, bands at 22 k-points): 24 s on 4 vCPUs (AMD EPYC).", "r²SCAN single point with band energies, 6 runs (12 atoms, 128 k-points): from 10 s (bands at 45 k-points) to 50 s (bands at 320 k-points) on 16 vCPUs (AMD EPYC), summing to 3.3 min.", "BoltzTraP2, band interpolation and Boltzmann transport, 4 runs (12 atoms, 6 bands): from 3 s (22 irreducible k-points) to 4 s (90 irreducible k-points) on 4 vCPUs, summing to 13 s.", "Together these used 55 vCPU-minutes."]}}